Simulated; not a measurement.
{"formula": "Ti2MnIr", "space_group": "P4/mmm", "property": "plasma frequency and Fermi velocity", "method": {"name": "r²SCAN", "program": "The DFT code and BoltzTraP2 26.3.1", "known_error": "In our tests on 28 metals, its plasma frequencies missed the measured ones by 13% in the median and were mostly too high, most of all in the magnets Fe and FeSn, at 1.7 and 2.6 times the measured."}, "notes": ["BoltzTraP2 interpolated the bands from 798 irreducible k-points. The sums over the Fermi surface are at 300 K, without spin–orbit coupling. The plasma frequency is Drude's, unscreened. All electrons are taken to have one mean free path λ, which isn't calculated. Correlations that make electrons heavier are left out."], "structure": {"cell": {"a": 3.015, "c": 6.091}, "sites": [["Ti", "2g", 0, 0, 0.2338], ["Mn", "1c", 0.5, 0.5, 0], ["Ir", "1d", 0.5, 0.5, 0.5]], "relaxed_in": "r²SCAN", "starting_structure": "a calculated one from the Open Quantum Materials Database"}, "values": {"plasma_frequency_eV": 2.68, "rms_fermi_velocity_1e5_m_per_s": 4.94, "resistivity_times_mean_free_path_1e-16_ohm_m2": 37.9, "lowest_plasma_frequency_eV": 2.47, "highest_plasma_frequency_eV": 2.78, "resistivity_times_mean_free_path_along_best_axis_1e-16_ohm_m2": 36.1, "resistivity_times_mean_free_path_along_worst_axis_1e-16_ohm_m2": 42.0}, "ground_state": {"method": "r²SCAN", "program": "dft", "energy_above_hull_meV_per_atom": 15, "magnetic_order": "none"}, "notes_on_the_results": {"notes": ["The plasma frequency is 2.78 eV in the ab plane and 2.47 along c, with a root mean square of 2.68. On their own k-mesh, these sums have 0.16 states per eV and atom at the Fermi level.", "The resistivity times λ is 36.1 × 10⁻¹⁶ Ω m² in the ab plane and 42.0 along c, with a harmonic mean of 37.9.", "The remaining notes are on the crystal's structure and ground state.", "The crystal lies 15 meV per atom above another structure of this formula, one from the Materials Project in space group Fm-3m."]}, "run_times": {"this_property": ["r²SCAN single point with band energies, 5 runs (4 atoms, 810 k-points): from 7 s (bands at 126 k-points) to 15 s (bands at 798 k-points) on 4 vCPUs (AMD EPYC), summing to 52 s.", "BoltzTraP2, band interpolation and Boltzmann transport, 3 runs (4 atoms): from 6 s (4 bands, 324 irreducible k-points) to 14 s (4 bands, 798 irreducible k-points) on 4 vCPUs (AMD EPYC), summing to 27 s.", "Together these used 5.3 vCPU-minutes."]}}